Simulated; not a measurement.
{"film": "amorphous In–Ga–Zn oxide (In:Ga:Zn = 2:1:3)", "defect": "an oxygen vacancy", "method": "Plane-wave PAW DFT in VASP 6.6.1, with the potentials In_d, Ga_d_GW, Zn, O and H, at 450 eV, in a periodic amorphous cell of about 72 metal atoms, made self-consistent at the one k-point (¼, ¼, ¼). Each run begins with a rough one in PBEsol, which in a charged cell gives a BRMIX warning, as it starts from neutral atoms. Every run is a single point at a structure that r²SCAN relaxed in our DFT code, in a cell that a learned potential had quenched. A defect's structure is a minimum from a search about one site. It needn't be the lowest there, nor its charge the stable one. The cell has one defect for about 100 O, and a uniform background cancels any charge. Its O are matched to the perfect film's by the least movement, which also names any vacant site, and a distance from the defect is from the nearest of that site and its H. r²SCAN and LAK are meta-GGAs, and HSE06 is a screened hybrid. A shift is a core electron's binding energy, as XPS sees it, less its element's mean in the perfect cell. An initial-state shift has no hole, and is that of the depth of r²SCAN's 1s level, for the metals too. A shift with the hole comes from the cost in total energy of taking an electron from one atom's O 1s, In 3d, Ga 2p or Zn 2p shell and out of the cell, while the valence electrons relax, without spin, and the atoms and the other core electrons are held. That cost less the 1s level's depth is set against its mean over eight O, or two atoms of that metal, drawn at random from the perfect cell, and the difference is added to the initial-state shift. A defect's cell is aligned with the perfect one on the levels of the half of the atoms that lie furthest from the defect. The atoms described are any hydroxyl's O, the nearest metal to any H on metal and, where electrons are trapped, the nearby metal or pair of metals whose spheres gain most s electrons in r²SCAN. Beside an H, those must also match the metals that hold the electrons in our DFT code. If that leaves no O or no metal, the most changed one is added, which is that within 4 Å whose 1s level the defect moves most, up or down. In, Ga and Zn count as bonded to O within 2.65, 2.35 and 2.5 Å, and to H within 2.45, 2.2 and 2.25, and H to O within 1.3.", "film's_making": "The film is modelled by 7 cubic, periodic and stoichiometric cells of 162 atoms, with no surface and no hydrogen of their own. A learned potential cooled each from a melt, at 10 K/ps from 1,900 to 700 K, at no pressure. 3 more of this film's cells were dropped for beginning to crystallise. r²SCAN relaxed the cells to zero pressure, though a cube keeps a shear stress of about 1 GPa, and aged them: it put a vacancy (neutral, and +2) or a proton at each O, or a hydride beside each metal atom, relaxed, undid that and relaxed again, and kept any form that was over 0.04 eV lower with no O–O or metal–metal bond. A wider search can still find lower ones. A sputtered or ALD film isn't made so, and its structure may differ.", "known_errors": "An initial-state shift can have the wrong sign beside a defect: in our first 450 or so defects, r²SCAN's hole added 0.4 to 1.0 eV at a hydroxyl, and took 0.3 to 1.0 eV from a metal with trapped electrons, 0.2 ± 0.1 from a hydride's metal and 0.1 ± 0.2 from an O beside a vacancy. Beside a charged defect that was alone, with no free carriers, the shifts would be roughly 0.2 eV higher for each positive charge and lower for each negative one, which can be 100% of them, and that isn't added. The few drawn atoms leave the zero of the shifts with a hole unsure by about 0.04 eV, or 8% of a shift of 0.5 eV. In five defects' cells, a cutoff of 600 eV or four k-points moved r²SCAN's shifts by at most 0.01 eV, or 2% of their mean size. Between gases, such shifts were within about 5% of those of PySCF with all electrons, though each metal had only two or three gases. No larger cell was tried, and no second code has repeated a film.", "lab_check": "Against hydroxyls' measured O 1s shifts in eight crystalline hydroxides and oxyhydroxides, r²SCAN's were 14% (0.16 eV) off on average, mostly too small, which passes our bar of 25%. LAK's and HSE06's were 12% off. In amorphous InGaZnO₄, ZnGa₂O₄ and ZnAl₂O₄, seven separations of O 1s from a metal's line, less the same in that metal's own oxide, were 92% (0.23 eV) off in r²SCAN, which misses that bar, though the sources themselves scatter by 0.1 to 0.3 eV. The shifts of metal–metal bonds in GaSe and InSe had the right sign and were 33% too small, but are too few for a test. No shift at a vacancy or a hydride was checked.", "series": "XPS shifts: oxygen vacancies in amorphous In–Ga–Zn oxide (In:Ga:Zn = 2:1:3)", "cell": {"name": "cell 6, site 148", "atoms_with_no_defect": "In24 Ga12 Zn36 O90", "side_Å": 12.56, "film's_density_g/cm³": 6.06}, "charge": "0", "metals_about_the_vacant_site_in_the_perfect_film": "In3Zn", "atoms_within_4_Å_of_the_defect_or_described_below,_by_their_numbers_in_this_cell,_xyz_in_Å": "the vacant site: 0.00 0.00 0.00; In 2: 1.39 0.59 0.81; Zn 57: 0.14 -1.60 0.94; In 6: -2.28 0.16 0.93; In 4: 0.34 1.17 -2.27; O 125: 2.03 1.26 -1.06; O 158: -1.13 -0.25 -2.52; O 130: -1.22 1.44 2.08; O 84: -1.73 -1.86 1.34; O 76: -0.57 2.81 -1.16; O 147: 0.72 -3.01 -0.34; O 75: 2.92 -1.32 0.11; In 8: 1.93 -1.96 -1.68; O 74: 1.40 2.68 1.34; O 73: -3.13 1.05 -0.82; O 95: 1.64 -0.56 -3.08; In 5: -0.59 3.31 1.24; O 90: 2.26 0.62 2.77; O 103: 1.15 -2.63 2.34; Zn 46: -2.98 -0.45 -2.22", "about_this_form": ["In r²SCAN this form's highest filled level lies 0.3 to 0.7 eV under the conduction edge. ", "The film doesn't go back once this defect is undone, so its changes include a lasting rearrangement."], "atoms": [{"line": "O 1s of atom 125", "is": "the most changed O within 4 Å", "neighbours_(and_how_many_O_each_metal_has)": "In at 2.08 Å (5 O), In at 2.09 Å (4 O), In at 2.18 Å (6 O)", "from_the_defect_Å": 2.61, "in_the_perfect_film": "Ga at 1.91 Å (4 O), In at 2.16 Å (6 O), In at 2.19 Å (6 O), In at 2.30 Å (6 O)", "moved_from_there_Å": 0.35, "initial-state_shift_in_r²SCAN_eV": -0.82, "of_which_the_change_from_the_perfect_film_eV": -0.6, "shift_with_the_hole_eV": {"r²SCAN": -1.12, "LAK": -1.14, "HSE06": -1.15}}, {"line": "In 3d of atom 2", "is": "a metal with a share of the trapped electrons", "neighbours": "O at 2.09, 2.14, 2.16 and 2.54 Å; nearest metal Zn at 2.52 Å", "from_the_defect_Å": 1.72, "in_the_perfect_film": "O at 2.12, 2.13, 2.14, 2.16, 2.16 and 2.38 Å; nearest metal Zn at 3.00 Å", "moved_from_there_Å": 0.52, "s_electrons_gained_in_r²SCAN": 0.15, "initial-state_shift_in_r²SCAN_eV": -0.07, "of_which_the_change_from_the_perfect_film_eV": 0.27, "shift_with_the_hole_eV": {"r²SCAN": -0.59, "LAK": -0.64, "HSE06": -0.69}}, {"line": "Zn 2p of atom 57", "is": "a metal with a share of the trapped electrons", "neighbours": "O at 1.93, 2.00 and 2.01 Å; nearest metal In at 2.52 Å", "from_the_defect_Å": 1.86, "in_the_perfect_film": "O at 1.94, 1.94, 1.96 and 1.97 Å; nearest metal In at 2.96 Å", "moved_from_there_Å": 0.25, "s_electrons_gained_in_r²SCAN": 0.08, "initial-state_shift_in_r²SCAN_eV": 0.78, "of_which_the_change_from_the_perfect_film_eV": 0.63, "shift_with_the_hole_eV": {"r²SCAN": 0.02, "LAK": -0.08, "HSE06": -0.02}}], "other_atoms_within_4_Å": {"columns": "the atom (and its neighbours), its distance from the defect in Å, its initial-state shift in r²SCAN, and the change in that from the perfect film, in eV", "rows": ["In 6 (4 O, was 5 O) 2.46 0.71 0.47", "In 4 (5 O, was 6 O) 2.58 -0.14 0.00", "O 158 (InZn2) 2.77 -0.26 0.10", "O 130 (In2Zn) 2.81 0.06 0.42", "O 84 (In3Zn) 2.87 0.45 0.25", "O 76 (In4) 3.09 0.17 -0.06", "O 147 (In2Zn2) 3.12 0.33 0.10", "O 75 (In4, was In3) 3.20 0.10 0.34", "In 8 (4 O) 3.23 0.36 -0.17", "O 74 (In3Zn) 3.31 -0.47 0.01", "O 73 (In2GaZn) 3.40 0.81 0.12", "O 95 (In2Ga) 3.54 0.32 0.25", "In 5 (6 O) 3.58 -0.35 0.03", "O 90 (In2Zn2) 3.63 0.00 -0.16", "O 103 (In2GaZn) 3.70 0.61 0.10", "Zn 46 (4 O) 3.75 0.45 0.13"]}, "initial-state_shifts_in_r²SCAN_of_the_cell's_89_O": {"mean_change_from_the_perfect_film_of_the_12_within_4_Å_eV": 0.07, "greatest_eV": {"here": 0.81, "at_the_same_sites_in_the_perfect_film": 0.96}, "number_over_+0.8_eV": {"here": 2, "at_the_same_sites_in_the_perfect_film": 1}}, "mean_seconds_for_one_hole_on_16_vCPUs,_with_the_last_two_starting_from_r²SCAN's_orbitals": {"the start in PBEsol": 230, "r²SCAN": 437, "LAK": 485, "HSE06": 2733}, "run_times": ["r²SCAN ground state, with core levels and field gradients, in VASP, 2 runs (161 to 162 atoms): 566 to 612 s each on 16 vCPUs (Intel Xeon).", "single points with a core hole in r²SCAN, then LAK, then HSE06, in VASP, 3 runs (161 atoms): 3,785 to 4,044 s each on 16 vCPUs (AMD EPYC, Intel Xeon).", "LAK ground state, with core levels and field gradients, in VASP (161 atoms): 1,046 s on 16 vCPUs (AMD EPYC).", "HSE06 ground state, with core levels and field gradients, in VASP (161 atoms): 2,874 s on 16 vCPUs (AMD EPYC)."]}